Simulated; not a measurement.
{"formula": "Sc2Mg5Zr", "space_group": "Amm2", "property": "relaxed structure and formation energy", "method": {"name": "r²SCAN", "program": "dft", "known_error": "On alloys and other crystals with few anions or none in our tests, it missed measured formation enthalpies by 0.05 eV per atom and volumes by 1.5% on average. Its competing phases and elements may have used any of our builds. Put on one zero, their energies agreed within 0.13 meV per atom in nine of ten, but about one magnetic run in fifty ended in another state."}, "notes": ["The hull is built from a list of measured and predicted phases of these elements, in the same method. Most of those were relaxed by a learned potential and then loosely by DFT, which in a few left the potential's cell as it was.", "In our tests the cohesive energies of 22 transition metals missed by 0.4 eV per atom on average, and a compound carries its elements' errors in proportion.", "The states at the Fermi level are averaged over about 0.1 eV.", "A label such as Sc1 counts that element's sites, in the structure's order.", "The formation energy is relative to hcp Sc (ferromagnetic in r²SCAN, unlike the real metal; the moments lower that metal by about 40 meV per Sc atom), hcp Mg and ω-Zr (lower in r²SCAN than its usual form).", "Our list of phases has no other structure of this formula, so none was compared."], "caution": "Some of these results are doubtful; see the notes after them.", "structure": {"cell": {"a": 4.94, "b": 7.364, "c": 9.942}, "sites": [["Sc", "2a", 0, 0, 0], ["Sc", "2b", 0.5, 0, 0.2688], ["Mg", "2a", 0, 0, 0.5178], ["Mg", "4d", 0, 0.2427, 0.2582], ["Mg", "4e", 0.5, 0.2467, 0.0122], ["Zr", "2b", 0.5, 0, 0.7573]], "relaxed_in": "r²SCAN", "before_relaxation": {"source": "a calculated one from the Open Quantum Materials Database", "space_group": "Amm2", "cell": {"a": 5.032, "b": 6.93, "c": 10.188}, "sites": [["Sc", "2a", 0, 0, 0], ["Sc", "2b", 0.5, 0, 0.2911], ["Mg", "2a", 0, 0, 0.52], ["Mg", "4d", 0, 0.2421, 0.2597], ["Mg", "4e", 0.5, 0.2381, 0.0284], ["Zr", "2b", 0.5, 0, 0.7667]]}}, "values": {"formation_energy_eV_per_atom": 0.002, "energy_above_hull_meV_per_atom": 47, "cohesive_energy_eV_per_atom": 2.79, "band_gap_eV": 0.0, "states_at_fermi_level_per_eV_per_atom": 0.57, "unenhanced_sommerfeld_coefficient_mJ_per_K2_per_mol_of_atoms": 1.33, "density_g_per_cm3": 2.78, "volume_Å3_per_atom": 22.6, "magnetic_order": "antiferromagnetic", "kind_of_order_is_decided_in_this_method": false, "net_moment_μB_per_formula_unit": 0.0, "dimensions_of_bonding": 3, "is_polar": true, "nearest_neighbours_Å": {"Mg–Mg": 3.05, "Sc–Mg": 3.05, "Mg–Zr": 3.07}, "neighbours": {"Sc1": "8 Mg (2 at 3.06, 4 at 3.07 and 2 at 3.13 Å), 2 Zr at 3.45 Å and 2 Sc at 3.64 Å", "Sc2": "10 Mg at 3.05 to 3.50 Å, 2 Sc at 3.64 Å and 2 Zr at 3.68 Å", "Mg1": "8 Mg (2 at 3.05, 4 at 3.10 and 2 at 3.14 Å), 2 Zr at 3.43 Å and 2 Sc at 3.50 Å", "Mg2": "7 Mg at 3.05 to 3.57 Å, 4 Sc (2 at 3.05, 1 at 3.06 and 1 at 3.13 Å) and 2 Zr at 3.11 Å", "Mg3": "4 Sc (1 at 3.06, 2 at 3.07 and 1 at 3.13 Å), 2 Zr at 3.07 and 3.12 Å and 8 Mg (2 at 3.10 and 6 at 3.48 to 3.73 Å)", "Zr": "10 Mg at 3.07 to 3.43 Å and 4 Sc (2 at 3.45 and 2 at 3.68 Å)"}, "lowest_mixture_of_other_formulas": [{"formula": "ScMg3", "space_group": "P6_3/mmc", "share_of_atoms": 0.5, "formation_energy_eV_per_atom": -0.033, "structure_is_from": "the Materials Project"}, {"formula": "ScMg2Zr", "space_group": "P4mm", "share_of_atoms": 0.5, "formation_energy_eV_per_atom": -0.057, "structure_is_from": "Alexandria"}], "energy_above_that_mixture_meV_per_atom": 47}, "notes_on_the_results": {"notes": ["DFT reaches this structure both by itself and after a learned potential has taken the relaxation's first steps. No distortion of lower symmetry was looked for, except any that an order of spins or orbitals brings, so the crystal may be unstable against one.", "The magnetic order is undecided, since the lowest states are too close to rank with confidence. DFT often gives a metal weak moments that the real one lacks, so this one's may not be real."]}, "run_times": {"relaxation_and_ground_state": ["The learned potential PET-MAD, first guess at the structure, which DFT may not use (8 atoms): 14 s on 4 vCPUs (AMD EPYC).", "r²SCAN single point, 8 runs (8 atoms): from 13 s (240 k-points, light settings) to 33 s (288 k-points, spin-polarised, light settings) on 4 vCPUs (AMD EPYC), summing to 3.1 min.", "r²SCAN single point, 10 runs (spin-polarised): from 18 s (8 atoms, 490 k-points) to 64 s (16 atoms, 120 k-points, light settings) on 16 vCPUs (AMD EPYC), summing to 5.3 min.", "r²SCAN relaxation, 2 runs (8 atoms, spin-polarised, 5 steps): 15 s (90 k-points) and 19 s (200 k-points) on 16 vCPUs (AMD EPYC).", "r²SCAN single point with band energies (16 atoms, 256 k-points, bands at 137 k-points, spin-polarised): 57 s on 16 vCPUs (AMD EPYC).", "Together these used 2.0 vCPU-hours."]}}